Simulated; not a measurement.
{"formula": "Rb2Cr2GeSe6", "space_group": "C2/m", "property": "orbital make-up of the electronic states", "method": {"name": "r²SCAN+rVV10, with Löwdin's projections of the states", "program": "our DFT code", "known_error": "In our tests on 61 crystals, our DFT code and VASP agreed within 0.05 eV on a centre and 1 point on a share nine times in ten, but another choice of orbitals often changes a share by 10 to 60% of itself, and typically moves a centre by 0.1 eV, or by 0.3 for an early metal's d and 0.7 for a metal's p."}, "notes": ["Our DFT code projects the states on free atoms' orbitals, made orthogonal by Löwdin's method, and our own script averages over energy, so counts and shares are approximate.", "A shell's centre is the mean energy of the middle 80% of its filled states, over all its element's atoms, and its marks are the means around their 10% and 90% points. Its count includes its share of the bonds, so a formally empty shell has one too.", "Energies are from the valence-band top, and states are counted down to −17 eV. A shell may have gaps between its marks, so its centre is a mean and needn't be a level. Weight in a distant band can pull a mark far out, and the centre too.", "The shares of the highest filled and the lowest empty state are means over any states that are degenerate with them. Those within 0.3 eV can differ, since a flatter band nearby can outweigh that state.", "The rest of the states lies in shells that aren't named, such as most elements' outer s, or in no orbital, as between the atoms. Most metals' empty p shells aren't projected on, so their neighbours' counts and shares take in part of that weight.", "These states are calculated without spin–orbit coupling, which would split Rb 4p and Se 4p.", "The remaining notes are on the crystal's structure and ground state.", "Without a U, the gap in r²SCAN+rVV10 of a compound with moments on an open d shell can be several times too narrow.", "r²SCAN+rVV10 can choose the wrong magnetic order, or give one to a crystal that really has none."], "caution": "The crystal's structure or ground state is in some doubt; see the notes after the results.", "values": {"filled_shells": {"Rb 4p": {"electrons_per_atom": 6.0, "centre_eV": -11.4, "lower_mark_eV": -11.9, "upper_mark_eV": -11.2}, "Cr 3d": {"electrons_per_atom": 4.7, "centre_eV": -1.89, "lower_mark_eV": -4.3, "upper_mark_eV": -0.7}, "Ge 4s": {"electrons_per_atom": 1.4, "centre_eV": -8.8, "lower_mark_eV": -13.9, "upper_mark_eV": -5.5}, "Ge 4p": {"electrons_per_atom": 2.2, "centre_eV": null, "lower_mark_eV": null, "upper_mark_eV": -1.8}, "Se 4p": {"electrons_per_atom": 4.7, "centre_eV": -2.35, "lower_mark_eV": -4.6, "upper_mark_eV": -0.6}}, "shares_within_0.3_eV_of_the_valence_band_top_percent": {"Se 4p": 86, "Cr 3d": 9, "Ge 4p": 2, "the rest": 3}, "shares_within_0.3_eV_of_the_conduction_band_bottom_percent": {"Se 4p": 47, "Ge 4s": 24, "Cr 3d": 21, "Ge 4p": 1, "the rest": 7}, "shares_of_the_highest_filled_state_percent": {"Se 4p": 93, "Ge 4p": 3, "Cr 3d": 2, "the rest": 2}, "shares_of_the_lowest_empty_state_percent": {"Se 4p": 46, "Ge 4s": 24, "Cr 3d": 22, "Ge 4p": 1, "the rest": 7}}, "structure": {"cell": {"a": 6.408, "b": 11.185, "c": 8.296, "beta": 105.34}, "sites": [["Rb", "4g", 0, 0.1666, 0], ["Cr", "4h", 0, 0.3321, 0.5], ["Ge", "2c", 0, 0, 0.5], ["Se", "4i", 0.279, 0, 0.3278], ["Se", "8j", 0.2277, 0.1662, 0.6738]], "relaxed_in": "r²SCAN+rVV10", "starting_structure": "a calculated one from the Alexandria database"}, "ground_state": {"method": "r²SCAN+rVV10", "program": "our DFT code", "energy_above_hull_meV_per_atom": 58, "magnetic_order": "antiferromagnetic"}, "notes_on_the_results": {"notes": ["Part of Ge 4p lies far down, among the s bands, which pull its lower mark down to −12.9 eV, and can pull its centre too, which comes out at −5.65 eV, so neither is given as a value.", "The highest energy at which Rb 4p holds most of the states is −11.10 eV, and the next band begins 3.00 eV above that.", "The remaining notes are on the crystal's structure and ground state.", "In its magnetic order, a distortion strains the crystal by up to 0.3% and shifts atoms by up to 0.01 Å, which is averaged out in the structure that is given."]}, "run_times": {"this_property": ["Our DFT code, r²SCAN+rVV10 single point with density of states (22 atoms, 60 k-points, 378-point k-mesh for the density of states, spin-polarised): 5.1 min on 16 vCPUs (Intel Xeon)."]}}